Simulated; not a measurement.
{"formula": "Sr4SnBi", "space_group": "P4/mmm", "property": "magnetic ground state among collinear orders", "method": {"name": "r²SCAN", "program": "dft", "known_error": "On metals with no moment on V to Ni or in an f shell in our tests, it told rightly whether a magnet has a net moment or is an antiferromagnet in 4 of 7, gave moments to 7 of 18 that have no magnetic order, and made weak magnets' moments several times too large. Its competing phases and elements may have used any of our builds. Put on one zero, their energies agreed within 0.13 meV per atom in nine of ten, but about one magnetic run in fifty ended in another state."}, "notes": ["The moments are spins alone, and a site's is that within a sphere whose radius is about 0.4 of its atom's shortest bond.", "The values with spin–orbit coupling rest on a further run, with no atom moved and the spins started along c. All the others leave it out.", "The polarisation is averaged over about 0.1 eV."], "caution": "Some of these results are doubtful; see the notes after them.", "values": {"magnetic_order": "ferromagnetic", "kind_of_order_is_decided_in_this_method": false, "net_moment_μB_per_formula_unit": 0.72, "magnetisation_T": 0.033, "site_moments_μB": {"Sr": 0.04}, "spin_polarisation_at_fermi_level_percent": 8, "with_spin_orbit": {"net_spin_moment_μB_per_formula_unit": 0.87}, "without_it_on_the_same_k_points": {"net_spin_moment_μB_per_formula_unit": 0.87}}, "structure": {"cell": {"a": 5.642, "c": 7.978}, "sites": [["Sr", "4i", 0, 0.5, 0.2431], ["Sn", "1a", 0, 0, 0], ["Bi", "1d", 0.5, 0.5, 0.5]], "relaxed_in": "r²SCAN", "starting_structure": "a calculated one from the Alexandria database"}, "ground_state": {"method": "r²SCAN", "program": "dft", "energy_above_hull_meV_per_atom": 43}, "notes_on_the_results": {"notes": ["The magnetic order is undecided, since a rougher run with opposed spins, which are slight within the atomic spheres, ended near or below parallel spins and wasn't followed up. The values are for the lowest of the other states. DFT often gives a metal weak moments that the real one lacks, so this one's may not be real.", "No state is clearly lower than this one, of those found from seven collinear starts. One rougher run, whose opposed spins are slight within the atomic spheres, ended 0.1 meV per Sr above parallel spins, and isn't counted among the other states.", "It isn't a half-metal: the minority spin has a gap of 0.75 eV, but the Fermi level lies 0.23 eV above it."]}}